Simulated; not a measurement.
{"formula": "Hf2FePt", "space_group": "P4/mmm", "property": "Bader charges", "method": {"name": "r²SCAN, with Bader's analysis of the density", "program": "our DFT code", "known_error": "In our tests on over 100 crystals, our DFT code's and VASP's mean charges of an element differed by 0.01 e in the median, and by about 0.3 e at most, in perchlorates, where our DFT code's match a calculation with all the electrons."}, "notes": ["A Bader charge is not an oxidation state: in a salt it's usually smaller, and in an alloy it also counts how the atoms share the space.", "Our own script averages the atoms' charges, and gives any maximum of the density on a bond between two like atoms of a non-metal or metalloid to those atoms.", "Electrons between the atoms, as in an electride, count as an atom's unless the density has a maximum there.", "The values leave out spin–orbit coupling.", "The remaining notes are on the crystal's structure and ground state.", "r²SCAN puts the magnetic metals Cr, Fe and Co too low in energy beside many of their compounds, so one that has been made can seem unstable, most of all where that element is among its competing phases.", "r²SCAN can give a metal moments that are too large, or that the real one lacks, and can choose the wrong order."], "structure": {"cell": {"a": 3.264, "c": 6.405}, "sites": [["Hf", "2g", 0, 0, 0.2379], ["Fe", "1c", 0.5, 0.5, 0], ["Pt", "1d", 0.5, 0.5, 0.5]], "relaxed_in": "r²SCAN", "starting_structure": "a calculated one from the Alexandria database"}, "values": {"mean_charges_e": {"Hf": 1.49, "Fe": -1.16, "Pt": -1.81}, "mean_basin_volumes_Å3": {"Hf": 13.8, "Fe": 17.4, "Pt": 23.2}}, "ground_state": {"method": "r²SCAN", "program": "our DFT code", "energy_above_hull_meV_per_atom": 86, "magnetic_order": "ferromagnetic"}, "run_times": {"this_property": ["Our DFT code, r²SCAN single point with Bader charges (4 atoms, 3,200 k-points, spin-polarised): 2.5 min on 4 vCPUs (Intel Xeon)."]}}